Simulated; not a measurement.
{"formula": "PdSbTe4", "space_group": "P2/m", "property": "Bader charges", "method": {"name": "r²SCAN+rVV10, with Bader's analysis of the density", "program": "our DFT code", "known_error": "In our tests on over 100 crystals, our DFT code's and VASP's mean charges of an element differed by 0.01 e in the median, and by about 0.3 e at most, in perchlorates, where our DFT code's match a calculation with all the electrons."}, "notes": ["Sites are numbered by element in the order of the structure's list, and are given only where an element's atoms differ by 0.05 e or more.", "A Bader charge is not an oxidation state: in a salt it's usually smaller, and in an alloy it also counts how the atoms share the space.", "Our own script averages the atoms' charges, and gives any maximum of the density on a bond between two like atoms of a non-metal or metalloid to those atoms.", "Electrons between the atoms, as in an electride, count as an atom's unless the density has a maximum there.", "The values leave out spin–orbit coupling."], "values": {"mean_charges_e": {"Pd": -0.13, "Sb": 0.51, "Te": -0.1}, "charges_of_unlike_sites_e": {"Te1": -0.19, "Te2": 0.0}, "mean_basin_volumes_Å3": {"Pd": 18.7, "Sb": 24.8, "Te": 30.7}}, "structure": {"cell": {"a": 5.549, "b": 4.135, "c": 7.256, "beta": 91.07}, "sites": [["Pd", "1a", 0, 0, 0], ["Sb", "1f", 0, 0.5, 0.5], ["Te", "2m", 0.3017, 0, 0.3111], ["Te", "2n", 0.2655, 0.5, 0.8632]], "relaxed_in": "r²SCAN+rVV10", "starting_structure": "a calculated one from the Alexandria database"}, "ground_state": {"method": "r²SCAN+rVV10", "program": "our DFT code", "energy_above_hull_meV_per_atom": 49, "magnetic_order": "none"}, "run_times": {"this_property": ["Our DFT code, r²SCAN+rVV10 single point with Bader charges (6 atoms, 540 k-points): 14 s on 16 vCPUs (AMD EPYC)."]}}